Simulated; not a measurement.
{"material": "amorphous SiO₂/largely crystalline HfO₂ with an oxide layer of 75% Ca and 25% Na", "family": "dipole layers between amorphous silica and largely crystalline hafnia", "design": {"dopant": "Ca", "codopant": "Na", "share": 25}, "added_cations_1e14_per_cm2": {"Ca": 5.44, "Na": 1.81}, "method": "Learned potentials made this structure. NEP89 quenched the two films, and PET-MAD relaxed them, and then, with every mass set to 25 u, melted the middle of the stack at 5000 K, held it at 3200 K for 4.5 ps, cooled it to 1400 K in 9 ps and then to 100 K, and relaxed it. r²SCAN at 500 eV (PAW, Γ point, dipole correction) then relaxed it for up to 12 steps, towards 0.12 eV/Å. Atoms tagged 0 stayed where the potentials put them, and those tagged 2 moved as one body. The undoped stacks' and crystalline oxides' values were calculated beforehand in the DFT code, with the same PAW files. A threshold shift is the vacuum step of a blank, which is the same stack with a layer of HfO₂, less this stack's.", "check_against_measurements": "This method missed its check: for six elements, differences between mean shifts were 0.32 V off, where 0.25 was allowed and predicting no change gives 0.44. That supports a large change's direction, and not its size. The other quantities are unchecked. No measured shift was compared for Ca. No measured shift was compared for Na.", "limits": "There is no silicon channel, gate metal or fixed charge, and the layer was put at the interface by hand. The potentials have no explicit long-range electrostatics. PET-MAD's energies favour large dipoles more than r²SCAN's do, so it probably exaggerates differences between layers. The slab's free faces can set its gap. The melt's height is fixed by an assumed volume for each oxide, which the added thickness mostly repeats.", "note": "This is one small glass. Its step scatters from glass to glass by 0.6 to 1.2 V, depending on the layer, so only the mean of many is a prediction. A state's shares are as the DFT code divides it among the atoms, and another division would give other shares.", "zero_of_the_shifts": "The blank only adds HfO₂ to HfO₂, which should shift nothing, yet its vacuum step lies 0.26 ± 0.05 V from that of the stack with no layer, for an unknown cause. So the zero of these shifts is unsure by about that much, and those from the blank were mostly more negative than the measured ones.", "threshold_shift_of_all_cells_V": {"mean": -1.138, "standard_error": 0.086, "cells": 128, "mean_from_the_stack_with_no_layer": -0.874}, "r2SCAN": {"vacuum_step_hafnia_less_silica_eV": -0.523, "slab_gap_eV": 4.416, "highest_filled_state_shares": {"O": 0.95, "Si": 0.0, "Hf": 0.04, "Ca": 0.0, "Na": 0.0}, "lowest_empty_state_shares": {"O": 0.64, "Si": 0.24, "Hf": 0.01, "Ca": 0.03, "Na": 0.08}, "threshold_shift_V": -0.428, "largest_force_left_eV_per_angstrom": 0.118, "dopants": {"Ca": {"effective_coordination_number": 5.07, "oxygen_bond_angstrom": 2.373, "share_of_its_oxygens_on_Si": 0.54, "share_of_its_oxygens_on_Hf": 0.69}, "Na": {"effective_coordination_number": 3.18, "oxygen_bond_angstrom": 2.385, "share_of_its_oxygens_on_Si": 1.0, "share_of_its_oxygens_on_Hf": 0.12}}, "Si_O_Si_bridges": 41, "oxygens_on_one_Si": 14, "O_O_bonds": 0}, "structure_from_the_learned_potentials": {"cell_angstrom": [10.5, 10.5, 28.0], "elements": "O O O O Si O O Si O O O Si O O Si O O Si O O O O O O O O O O Si O Si O Si O O Si O Si O O O O Si O Si O O Si O O Si Si Si O O Si O O O O O Si Si O Si Si O Si Si Si O O O O O O O O O O Hf Hf Hf Hf Hf O Hf O O Hf Hf O O O O O O O O Hf O O O Hf Hf O Hf O O Hf Hf O Hf O O Hf O O O O O O Hf O O Hf Hf Hf O O Hf Hf Hf O Hf O O O O O O O O O Ca Na O Ca O Ca O Ca O Na O O Ca O Ca", "tags": "010000101011000010001100101101100111011101101010101010001111111000110110212121212221211122121222221122121221111222212111122112112111222211111221111111111111111", "positions_angstrom": [[1.927, 1.31, 7.445], [0.224, 9.357, 11.699], [3.949, 4.829, 5.673], [0.362, 1.265, 5.324], [1.901, 1.433, 5.812], [4.692, 8.739, 5.189], [10.283, 3.632, 11.645], [2.369, 4.428, 5.803], [1.482, 1.721, 12.331], [0.579, 6.617, 7.247], [4.488, 4.313, 12.296], [4.304, 9.704, 13.326], [9.398, 4.539, 7.024], [5.057, 4.369, 7.874], [8.849, 8.543, 5.869], [2.846, 0.21, 5.297], [2.02, 8.153, 10.212], [0.757, 1.27, 8.561], [10.086, 7.746, 5.148], [2.122, 8.178, 5.668], [9.63, 1.125, 11.155], [2.017, 4.73, 11.246], [7.41, 8.107, 5.236], [7.438, 3.297, 8.25], [6.312, 4.533, 10.453], [5.612, 6.641, 6.483], [4.604, 8.053, 9.485], [3.724, 6.636, 11.507], [5.364, 5.053, 6.443], [2.65, 5.599, 13.746], [7.393, 3.499, 14.46], [6.166, 9.104, 7.307], [8.04, 3.655, 6.772], [3.76, 0.778, 13.394], [0.12, 5.077, 9.378], [8.439, 7.6, 8.91], [9.86, 1.13, 7.756], [0.358, 2.182, 11.254], [7.2, 1.831, 14.648], [0.968, 2.339, 9.734], [2.357, 2.89, 5.25], [7.46, 8.338, 9.885], [0.42, 5.039, 10.987], [6.804, 4.389, 5.962], [2.333, 1.49, 13.716], [1.598, 4.3, 7.259], [3.984, 9.199, 11.773], [5.981, 8.136, 6.0], [8.228, 9.61, 12.487], [1.528, 5.65, 5.049], [3.541, 8.015, 10.73], [9.491, 1.085, 6.169], [6.669, 4.664, 8.902], [8.904, 10.156, 5.717], [3.611, 9.394, 7.495], [0.962, 7.053, 5.73], [7.063, 3.712, 12.853], [9.943, 7.836, 9.649], [10.336, 6.088, 12.019], [0.819, 10.269, 9.28], [7.646, 6.008, 8.682], [9.613, 10.403, 12.247], [6.068, 4.785, 12.103], [8.875, 8.168, 7.443], [4.966, 9.235, 8.386], [0.256, 5.11, 7.762], [6.294, 6.232, 12.731], [3.17, 5.302, 12.255], [3.306, 9.262, 5.896], [0.584, 8.902, 10.148], [5.234, 0.079, 9.218], [8.444, 2.309, 5.949], [2.52, 6.619, 22.889], [4.43, 3.086, 17.115], [2.516, 1.37, 22.892], [4.42, 0.551, 17.049], [6.018, 9.059, 22.948], [7.75, 0.472, 17.414], [4.265, 1.409, 20.938], [9.818, 7.732, 18.419], [9.519, 5.248, 21.418], [4.268, 2.662, 22.522], [0.769, 7.911, 22.52], [9.371, 4.033, 17.177], [7.767, 7.912, 22.52], [9.5, 0.157, 19.351], [0.82, 6.36, 18.685], [9.606, 2.677, 18.752], [7.767, 1.412, 20.937], [0.768, 2.661, 22.521], [0.823, 1.42, 18.844], [2.519, 9.06, 22.951], [4.428, 5.758, 16.939], [0.77, 4.133, 21.132], [0.764, 1.41, 20.936], [2.519, 3.811, 22.95], [9.517, 6.616, 22.89], [7.765, 6.661, 20.935], [7.822, 5.562, 17.177], [10.475, 0.834, 15.515], [6.016, 6.618, 22.89], [9.518, 3.807, 22.943], [2.551, 0.273, 19.286], [2.521, 10.498, 21.423], [9.19, 9.503, 17.738], [6.018, 1.369, 22.892], [6.018, 5.248, 21.419], [0.534, 5.277, 16.987], [9.489, 5.317, 19.258], [7.943, 6.65, 18.808], [4.166, 1.749, 18.73], [7.768, 9.385, 21.132], [6.018, 10.498, 21.422], [9.519, 9.056, 22.943], [6.019, 3.81, 22.947], [7.652, 1.821, 18.879], [4.266, 6.659, 20.933], [9.656, 0.736, 13.653], [6.005, 5.746, 19.141], [2.293, 2.667, 18.478], [2.532, 5.39, 19.307], [4.268, 4.132, 21.132], [4.268, 7.91, 22.52], [6.473, 9.338, 15.626], [8.854, 4.054, 14.929], [7.769, 2.662, 22.52], [5.984, 9.77, 17.503], [5.982, 4.337, 17.448], [4.268, 9.383, 21.133], [9.177, 9.738, 15.668], [4.024, 6.709, 18.657], [7.55, 10.358, 14.378], [9.52, 10.498, 21.42], [0.772, 9.384, 21.133], [2.519, 5.247, 21.42], [7.768, 4.134, 21.131], [5.968, 0.374, 19.292], [7.583, 3.052, 17.232], [5.922, 2.95, 19.096], [7.437, 8.478, 18.222], [0.158, 2.617, 16.319], [9.518, 1.366, 22.893], [0.767, 6.659, 20.935], [4.63, 8.45, 18.006], [6.349, 9.816, 10.982], [4.411, 2.06, 8.611], [1.669, 0.359, 14.701], [0.341, 4.853, 13.909], [5.881, 10.076, 13.208], [2.759, 9.453, 16.907], [2.609, 2.814, 14.562], [2.438, 3.98, 16.642], [6.112, 4.147, 15.263], [8.322, 7.253, 12.0], [3.86, 8.72, 14.487], [2.212, 7.585, 18.009], [4.766, 6.564, 14.639], [0.588, 10.497, 17.297], [4.852, 2.076, 15.192]]}, "structure_after_r2SCAN": {"cell_angstrom": [10.5, 10.5, 28.0], "elements": "O O O O Si O O Si O O O Si O O Si O O Si O O O O O O O O O O Si O Si O Si O O Si O Si O O O O Si O Si O O Si O O Si Si Si O O Si O O O O O Si Si O Si Si O Si Si Si O O O O O O O O O O Hf Hf Hf Hf Hf O Hf O O Hf Hf O O O O O O O O Hf O O O Hf Hf O Hf O O Hf Hf O Hf O O Hf O O O O O O Hf O O Hf Hf Hf O O Hf Hf Hf O Hf O O O O O O O O O Ca Na O Ca O Ca O Ca O Na O O Ca O Ca", "tags": "010000101011000010001100101101100111011101101010101010001111111000110110212121212221211122121222221122121221111222212111122112112111222211111221111111111111111", "positions_angstrom": [[1.927, 1.31, 7.445], [0.19, 9.395, 11.635], [3.949, 4.829, 5.673], [0.362, 1.265, 5.324], [1.901, 1.433, 5.812], [4.692, 8.739, 5.189], [10.106, 3.644, 11.528], [2.369, 4.428, 5.803], [1.308, 1.649, 12.1], [0.579, 6.617, 7.247], [4.433, 4.276, 12.281], [4.192, 9.723, 13.101], [9.398, 4.539, 7.024], [5.057, 4.369, 7.874], [8.849, 8.543, 5.869], [2.846, 0.21, 5.297], [1.956, 8.076, 10.142], [0.757, 1.27, 8.561], [10.086, 7.746, 5.148], [2.122, 8.178, 5.668], [9.467, 1.101, 10.944], [1.932, 4.684, 11.286], [7.41, 8.107, 5.236], [7.438, 3.297, 8.25], [6.179, 4.529, 10.376], [5.612, 6.641, 6.483], [4.558, 7.983, 9.379], [3.673, 6.583, 11.444], [5.364, 5.053, 6.443], [2.61, 5.621, 13.734], [7.384, 3.342, 14.206], [6.166, 9.104, 7.307], [8.04, 3.655, 6.772], [3.613, 0.783, 13.054], [0.108, 5.117, 9.366], [8.384, 7.602, 8.89], [9.86, 1.13, 7.756], [0.162, 2.207, 11.116], [7.102, 1.707, 14.356], [0.878, 2.409, 9.653], [2.357, 2.89, 5.25], [7.368, 8.354, 9.819], [0.352, 5.036, 10.985], [6.804, 4.389, 5.962], [2.186, 1.45, 13.445], [1.598, 4.3, 7.259], [3.932, 9.174, 11.579], [5.981, 8.136, 6.0], [8.172, 9.576, 12.371], [1.528, 5.65, 5.049], [3.496, 7.935, 10.617], [9.491, 1.085, 6.169], [6.631, 4.66, 8.864], [8.904, 10.156, 5.717], [3.611, 9.394, 7.495], [0.962, 7.053, 5.73], [7.054, 3.63, 12.614], [9.87, 7.86, 9.649], [10.278, 6.117, 11.99], [0.849, 10.268, 9.26], [7.62, 6.006, 8.675], [9.523, 10.418, 12.09], [6.008, 4.745, 12.022], [8.875, 8.168, 7.443], [4.966, 9.235, 8.386], [0.256, 5.11, 7.762], [6.277, 6.187, 12.64], [3.114, 5.277, 12.255], [3.306, 9.262, 5.896], [0.559, 8.89, 10.104], [5.201, 0.09, 9.197], [8.444, 2.309, 5.949], [2.362, 6.443, 22.4], [4.323, 2.925, 16.687], [2.358, 1.194, 22.402], [4.343, 0.395, 16.546], [5.86, 8.883, 22.458], [7.596, 0.272, 16.743], [4.107, 1.233, 20.448], [9.658, 7.556, 17.969], [9.361, 5.072, 20.928], [4.11, 2.486, 22.032], [0.612, 7.735, 22.03], [9.25, 3.883, 16.919], [7.609, 7.736, 22.03], [9.248, 0.012, 18.84], [0.689, 6.239, 18.208], [9.405, 2.536, 18.5], [7.61, 1.236, 20.447], [0.611, 2.485, 22.031], [0.685, 1.346, 18.34], [2.361, 8.883, 22.462], [4.334, 5.582, 16.56], [0.612, 3.957, 20.642], [0.606, 1.234, 20.446], [2.361, 3.634, 22.46], [9.359, 6.44, 22.4], [7.608, 6.485, 20.445], [7.677, 5.405, 16.767], [10.393, 0.724, 15.234], [5.859, 6.442, 22.4], [9.361, 3.631, 22.453], [2.417, 0.122, 18.778], [2.363, 10.322, 20.933], [9.055, 9.301, 17.276], [5.86, 1.193, 22.402], [5.86, 5.072, 20.929], [0.382, 5.166, 16.478], [9.362, 5.152, 18.766], [7.79, 6.515, 18.362], [4.035, 1.562, 18.265], [7.61, 9.208, 20.642], [5.86, 10.322, 20.932], [9.361, 8.88, 22.453], [5.861, 3.634, 22.457], [7.528, 1.566, 18.39], [4.108, 6.483, 20.443], [9.55, 0.834, 13.428], [5.862, 5.575, 18.721], [2.218, 2.551, 18.123], [2.376, 5.224, 18.802], [4.11, 3.956, 20.643], [4.11, 7.734, 22.03], [6.418, 8.842, 15.23], [8.863, 3.835, 14.692], [7.611, 2.486, 22.031], [5.816, 9.554, 17.027], [5.875, 4.153, 17.077], [4.11, 9.206, 20.643], [9.207, 9.495, 15.221], [3.885, 6.546, 18.234], [7.455, 10.207, 14.264], [9.362, 10.321, 20.93], [0.614, 9.208, 20.644], [2.361, 5.071, 20.93], [7.61, 3.958, 20.641], [5.859, 0.147, 18.792], [7.503, 2.878, 16.845], [5.81, 2.729, 18.668], [7.293, 8.344, 17.839], [0.131, 2.357, 16.316], [9.361, 1.189, 22.403], [0.609, 6.482, 20.446], [4.466, 8.26, 17.505], [6.407, 9.96, 10.896], [4.3, 2.053, 8.651], [1.582, 0.28, 14.421], [0.282, 5.097, 13.977], [5.765, 10.131, 13.07], [2.612, 9.33, 16.437], [2.43, 2.773, 14.286], [2.423, 3.969, 16.314], [6.09, 4.032, 14.949], [8.238, 7.213, 11.894], [3.717, 8.762, 14.267], [2.077, 7.424, 17.525], [4.927, 6.744, 14.52], [0.46, 10.272, 16.938], [4.752, 2.092, 14.707]]}, "run_times": ["melt and quench of 2 cells with the learned potential PET-MAD, 64 runs (159 atoms): 2,047 to 5,089 s each on 4 vCPUs (AMD EPYC, Intel Xeon).", "r²SCAN relaxation, 128 runs (159 atoms): 94 to 1,174 s each on 16 vCPUs (AMD EPYC, Intel Xeon).", "HSE06 single point, 4 runs (159 atoms): 416 to 817 s each on 16 vCPUs (AMD EPYC, Intel Xeon)."]}